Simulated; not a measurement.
{"formula": "LuN", "space_group": "Fm-3m", "property": "relaxed structure and ground state", "method": {"name": "LDA", "program": "dft", "in_general": "The crystal is relaxed with density functional theory in a plane-wave PAW code, using LDA, the local density approximation, with spin. DFT starts from a learned potential's guess (PET-MAD or PET-OMat) where that lies near the starting structure, and from the starting structure too where the guess goes far. A few collinear magnetic orders are tried wherever a moment survives, and the relaxation keeps the starting symmetry unless such an order lowers it. All this is at 0 K, for perfectly ordered crystals, without zero-point energy, spin–orbit coupling, a Hubbard U or long-range dispersion forces.", "caveats": ["Its PAW files were made for PBE, and in tests two programs' LDA formation energies typically differed by 0.01 eV per atom, and by 0.02 in oxides."]}, "values": {"volume_Å3_per_atom": 12.62, "density_g_per_cm3": 12.44, "formation_energy_eV_per_atom": -2.157, "band_gap_eV": 0.0, "magnetic_order": "none"}, "structure": {"cell": {"a": 4.656}, "sites": [["Lu", "4a", 0, 0, 0], ["N", "4b", 0.5, 0.5, 0.5]], "relaxed_in": "LDA", "starting_structure": "a measured one from the Crystallography Open Database", "before_relaxation": {"space_group": "Fm-3m", "cell": {"a": 4.766}, "sites": [["Lu", "4a", 0, 0, 0], ["N", "4b", 0.5, 0.5, 0.5]]}}, "measured": ["Measured at an unlisted temperature: a = 4.766 Å (Wyckoff, Crystal Structures, volume 1, 1963; COD 9008670). The relaxed volume is 6.8% smaller."], "notes_on_the_results": {"notes": ["Relaxed LuN: space group Fm-3m, 2 atoms in the primitive cell, 12.62 Å³ per atom, 12.44 g/cm³", "Neighbours: Lu has 6 N at 2.33 Å and 12 Lu at 3.29 Å [LuN₆ octahedron]. N has 6 Lu at 2.33 Å.", "Formation energy: −2.157 eV per atom, from hcp Lu (space group P6_3/mmc) and N₂ molecules.", "Magnetism: no moments. No lower state came from starting with parallel spins.", "Band gap (LDA): none, as the valence and conduction bands overlap, by at least 0.47 eV. The density of states at the Fermi level, averaged over about 0.1 eV, is 0.05 per eV per atom."]}, "run_times": {"this_calculation": ["LDA single point, 4 runs (2 atoms): from 4 s (7×7×7 k-mesh, spin-polarised) to 4 s (13×13×13 k-mesh, spin-polarised, light settings) on 4 vCPUs (Intel Xeon), summing to 16 s.", "LDA relaxation, 2 runs (2 atoms, 4 steps): 5 s (15×15×15 k-mesh) and 7 s (20×20×20 k-mesh) on 4 vCPUs (Intel Xeon).", "LDA single point with band energies, 3 runs (2 atoms, 12×12×12 k-mesh): from 3 s (bands at 11 k-points) to 6 s (bands at 256 k-points) on 4 vCPUs (Intel Xeon), summing to 14 s.", "Together these used 2.8 vCPU-minutes."]}}